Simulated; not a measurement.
{"formula": "YFe3Ga2", "space_group": "P6/mmm", "property": "plasma frequency and Fermi velocity", "method": {"name": "r²SCAN", "program": "The DFT code and BoltzTraP2 26.3.1", "known_error": "In our tests on 28 metals, its plasma frequencies missed the measured ones by 13% in the median and were mostly too high, most of all in the magnets Fe and FeSn, at 1.7 and 2.6 times the measured."}, "notes": ["BoltzTraP2 interpolated the bands from 444 irreducible k-points. The sums over the Fermi surface are at 300 K, without spin–orbit coupling. The plasma frequency is Drude's, unscreened. All electrons are taken to have one mean free path λ, which isn't calculated. Correlations that make electrons heavier are left out.", "These are the figures of the magnetic order that is given, and can change much with that order.", "The remaining notes are on the crystal's structure and ground state.", "r²SCAN puts the magnetic metals Cr, Fe and Co too low in energy beside many of their compounds, so one that has been made can seem unstable, most of all where that element is among its competing phases.", "r²SCAN can give a metal moments that are too large, or that the real one lacks, and can choose the wrong order."], "values": {"plasma_frequency_eV": 3.94, "rms_fermi_velocity_1e5_m_per_s": 4.14, "resistivity_times_mean_free_path_1e-16_ohm_m2": 16.8, "lowest_plasma_frequency_eV": 2.81, "highest_plasma_frequency_eV": 5.55, "resistivity_times_mean_free_path_along_best_axis_1e-16_ohm_m2": 10.6, "resistivity_times_mean_free_path_along_worst_axis_1e-16_ohm_m2": 23.7, "spin_polarisation_of_current_percent": 59}, "structure": {"cell": {"a": 5.155, "c": 4.043}, "sites": [["Y", "1a", 0, 0, 0], ["Fe", "3g", 0.5, 0, 0.5], ["Ga", "2c", "1/3", "2/3", 0]], "relaxed_in": "r²SCAN", "starting_structure": "a calculated one from the Alexandria database"}, "ground_state": {"method": "r²SCAN", "program": "dft", "energy_above_hull_meV_per_atom": 136, "magnetic_order": "ferromagnetic"}, "notes_on_the_results": {"notes": ["The plasma frequency is 2.81 eV in the ab plane and 5.55 along c, with a root mean square of 3.94.", "The resistivity times λ is 23.7 × 10⁻¹⁶ Ω m² in the ab plane and 10.6 along c, with a harmonic mean of 16.8.", "The mean plasma frequency is 3.51 eV for the majority spin and 1.79 eV for the minority spin, which add in squares. In these sums the two spins have 0.14 and 0.40 states per eV and atom, with root-mean-square velocities of 7.34 and 2.18 × 10⁵ m/s. With one relaxation time, the current's spin polarisation is 59%, in favour of the majority spin."]}, "run_times": {"this_property": ["r²SCAN single point with band energies (6 atoms, 1,200 k-points, bands at 84 k-points, spin-polarised): 24 s on 4 vCPUs (AMD EPYC).", "r²SCAN single point with band energies, 4 runs (6 atoms, 1,200 k-points, spin-polarised): from 9 s (bands at 189 k-points) to 21 s (bands at 320 k-points) on 16 vCPUs (AMD EPYC), summing to 61 s.", "BoltzTraP2, band interpolation and Boltzmann transport, 3 runs (6 atoms, 10 bands): from 17 s (444 irreducible k-points) to 21 s (84 irreducible k-points) on 4 vCPUs (AMD EPYC), summing to 56 s.", "Together these used 22 vCPU-minutes."]}}